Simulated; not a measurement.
{"reaction": "SeMe(SiMe3) → SeMe + SiMe3", "what": "Loss of SiMe3 from methyl(trimethylsilyl)selenium as a radical, in the gas", "ligands": {"Me": "methyl", "SiMe3": "trimethylsilyl"}, "about": "Each species is calculated as one uncharged molecule in vacuum, in its lowest form found, whatever its form in a real solid, liquid or vapour. Molecules are chosen to fill series, and some have never been made.", "series": ["Loss of SiMe3 from MMe(SiMe3) as a radical, in the gas", "Loss of X from SeMeX as a radical, in the gas", "Loss of SiMe3 from Se(SiMe3)Z as a radical, in the gas"], "method": {"program": "The DFT code, in Gaussian basis sets, with all electrons and scalar relativity (X2C).", "structures": "Shapes, conformers and spins were searched with the learned potential OrbMol-v2. The lowest few of each spin were then relaxed in PBE0-D3(BJ), which also gave the harmonic vibrations. That used x2c-TZVPPall on C and H, and the energies' basis on other atoms.", "energies": "Single points on those structures, each with a search for lower electronic states, in x2c-TZVPPall (quadruple zeta from K on) with added diffuse functions, and with no counterpoise correction. Open shells are unrestricted, and so is a singlet where that lowers it. Each species has the spin that is lowest in ωB97M-V, which is the main method. ωB97M(2) is a double hybrid.", "CCSD(T)": "On restricted Hartree–Fock orbitals, in x2c-TZVPPall, plus MP2's change on going to x2c-QZVPPall with added diffuse functions. Hf to Hg instead have cc-pwCVTZ-PP and cc-pwCVQZ-PP, with core potentials. The valence is correlated, with any shells just under it, and the rest is frozen. It isn't extrapolated to a complete basis.", "thermal_terms": "An ideal gas at 1 bar, of rigid rotors with PBE0-D3(BJ)'s unscaled harmonic vibrations. The entropy of modes under about 100 cm⁻¹ is damped by Grimme's formula. Only one conformer counts, so entropies and free energies of floppy molecules are rough. All the methods share these terms, and the spin–orbit shift.", "charges_and_bond_orders": "Intrinsic charges and spin populations come from the DFT code's own form of intrinsic atomic orbitals, and bond orders are Wiberg–Mayer indices in similar orbitals.", "spin_orbit_coupling": "Only degenerate radicals' first-order lowering is counted, from their PBE0 orbitals, or for a free atom from the DFT code's built-in PBE atom."}, "check_against_measurements": "On 36 measured main-group bond enthalpies (nearly all to H, halogens or alkyls, and none of them to Ga or In), ωB97M-V is off by a mean of 10 kJ/mol (3.1%), and passes the marks that were set beforehand. Its changes between like molecules are 18% off, and 40 of the 40 clear ones have the right sign. The other methods' mean errors are PBE0-D3(BJ) 4.7% on 39, r²SCAN-D4 5.4% on 39, ωB97M(2) 3.3%, CCSD(T) 3.3% on 38. Cases that the two ωB97M functionals were probably fitted to don't count for those.", "check_of_the_search": "Of 139 random reactions that were searched again, with 2.5 times the effort and other random starts, 0 of 263 species and 2 of 32 saddles came out over 4 kJ/mol lower. The largest fall in a barrier was 41 kJ/mol (13%). The reaction enthalpies moved by a mean of 0.1 kJ/mol (0.04%). That leaves out 1 whose repeat hadn't ended.", "products_less_reactants": {"enthalpy_at_298_K_kJ_per_mol": {"ωB97M-V": 330.8, "PBE0-D3(BJ)": 321.9, "r²SCAN-D4": 314.7, "ωB97M(2)": 336.7, "CCSD(T)": 332.5}, "agreement": "The 5 values agree on its sign. They span 22 kJ/mol, or 7% of ωB97M-V's.", "its_parts_kJ_per_mol": {"ωB97M-V electronic energy": 352.1, "spin–orbit shift": -10.4, "PBE0-D3(BJ) zero-point energy": -11.7, "heating to 298 K": 0.7}, "PBE0-D3(BJ)_entropy_at_298_K_J_per_mol_K": 160, "ωB97M-V_Gibbs_energy_at_1_bar_kJ_per_mol": {"298 K": 283, "500 K": 249, "700 K": 216}, "D3(BJ)_dispersion's_part_of_PBE0's_value_kJ_per_mol": 14.4}, "the_broken_bond_in_PBE0-D3(BJ)": {"ligand": "SiMe3", "distances_Å": {"Se–Si": 2.287}, "bond_order": 0.94, "relaxed_force_constant_N_per_m": 193, "ligand's_intrinsic_charge_e": 0.21, "ligand's_Bader_charge_e": 0.65, "electronic_energy_to_part_the_unrelaxed_fragments_kJ_per_mol": 343, "their_relaxation_afterwards_kJ_per_mol": {"the rest": -1, "the ligand": 0}}, "ceilings_on_the_rate": {"method": "A rough ceiling, as no path was searched: the equilibrium constant, times the rate at which the two products would rejoin if every collision of hard spheres 5 Å across did so, and at most kT/h. A barrier to rejoining, a change of spin or the need to line up makes the real rate lower, perhaps by powers of ten. It's the forward rate alone, in the high-pressure limit, so a small molecule at a reactor's pressure can be far slower, and a surface far faster. The rates aren't checked against measurements, and an error of 10 kJ/mol changes one 8-fold at 300 °C. The methods share their entropies, whose error can be tenfold too, and isn't in the spread.", "200 °C": {"log10_of_the_rate_per_s": {"ωB97M-V": -18.3, "PBE0-D3(BJ)": -17.3, "r²SCAN-D4": -16.5, "ωB97M(2)": -18.9, "CCSD(T)": -18.4}, "spread_across_methods_in_powers_of_ten": 2.4, "in_ωB97M-V": {"set_by": "the products' parting", "ΔH_kJ_per_mol": 329, "log10_of_the_prefactor_of_exp(−ΔH/RT)_per_s": 18.1}}, "300 °C": {"log10_of_the_rate_per_s": {"ωB97M-V": -11.9, "PBE0-D3(BJ)": -11.1, "r²SCAN-D4": -10.4, "ωB97M(2)": -12.4, "CCSD(T)": -12.1}, "spread_across_methods_in_powers_of_ten": 2.0, "in_ωB97M-V": {"set_by": "the products' parting", "ΔH_kJ_per_mol": 328, "log10_of_the_prefactor_of_exp(−ΔH/RT)_per_s": 18.0}}, "400 °C": {"log10_of_the_rate_per_s": {"ωB97M-V": -7.4, "PBE0-D3(BJ)": -6.7, "r²SCAN-D4": -6.2, "ωB97M(2)": -7.9, "CCSD(T)": -7.6}, "spread_across_methods_in_powers_of_ten": 1.7, "in_ωB97M-V": {"set_by": "the products' parting", "ΔH_kJ_per_mol": 327, "log10_of_the_prefactor_of_exp(−ΔH/RT)_per_s": 18.0}}}, "species": [{"species": "SeMe(SiMe3)", "name": "methyl(trimethylsilyl)selenium", "formula": "C4H12SeSi", "spin": "singlet", "starts_relaxed": {"by the learned potential": 24, "by DFT, until clearly higher": 1}, "in_PBE0-D3(BJ)": {"bonds_to_the_centre": [{"ligand": "Me", "count": 1, "distances_Å": {"Se–C": 1.956}, "bond_order": 1.01, "relaxed_force_constant_N_per_m": 253, "ligand's_intrinsic_charge_e": -0.06}, {"ligand": "SiMe3", "count": 1, "distances_Å": {"Se–Si": 2.287}, "bond_order": 0.94, "relaxed_force_constant_N_per_m": 193, "ligand's_intrinsic_charge_e": 0.21}], "angles_degrees": {"C–Se–Si": [98]}, "centre's_charge_e": {"intrinsic": -0.15, "Bader": -0.57}, "dipole_moment_D": 1.74, "highest_filled_level_eV": -6.18, "orbital_gap_eV": 5.86, "zero_point_energy_kJ_per_mol": 391.4, "entropy_at_298_K_J_per_mol_K": 431, "strongest_harmonic_infrared_bands_[cm⁻¹,km/mol]": [[375, 24], [758, 28], [859, 321], [1270, 82], [3126, 25]], "atoms_Å": "Se 0.000 0.000 0.000; C -1.840 -0.409 0.521; H -2.099 -1.427 0.238; H -2.531 0.299 0.071; H -1.882 -0.315 1.604; C -1.508 0.925 -2.926; Si -0.239 -0.277 -2.257; C 1.454 0.076 -2.966; C -0.773 -2.029 -2.641; H -1.212 1.955 -2.723; H -2.489 0.759 -2.477; H -1.614 0.803 -4.008; H 1.773 1.094 -2.733; H 1.438 -0.032 -4.053; H 2.199 -0.615 -2.568; H -0.043 -2.748 -2.268; H -1.739 -2.259 -2.186; H -0.875 -2.168 -3.721"}}, {"species": "SeMe", "name": "methylselenium", "formula": "CH3Se", "spin": "doublet", "⟨S²⟩_in_ωB97M-V": 0.753, "starts_relaxed": {"by the learned potential": 16, "by DFT, until clearly higher": 3}, "in_PBE0-D3(BJ)": {"bonds_to_the_centre": [{"ligand": "Me", "count": 1, "distances_Å": {"Se–C": 1.932}, "bond_order": 1.06, "relaxed_force_constant_N_per_m": 264, "ligand's_intrinsic_charge_e": -0.04}], "centre's_charge_e": {"intrinsic": 0.04, "Bader": 0.06}, "centre's_intrinsic_spin_population": 0.99, "dipole_moment_D": 1.49, "highest_filled_level_eV": -6.3, "orbital_gap_eV": 2.54, "zero_point_energy_kJ_per_mol": 92.3, "entropy_at_298_K_J_per_mol_K": 254, "strongest_harmonic_infrared_bands_[cm⁻¹,km/mol]": [[520, 29], [1366, 6], [1459, 12], [3056, 5], [3144, 7]], "atoms_Å": "Se 0.000 0.000 0.000; C -0.362 -0.458 -1.841; H -1.317 -0.046 -2.160; H 0.434 0.002 -2.432; H -0.327 -1.535 -1.984"}}, {"species": "SiMe3", "name": "trimethylsilyl radical", "formula": "C3H9Si", "smiles": "C[Si](C)C", "spin": "doublet", "⟨S²⟩_in_ωB97M-V": 0.751}], "run_times": ["search over shapes, conformers and spins, with the learned potential OrbMol-v2, 3 runs (5 to 18 atoms): 17 to 90 s each on 4 vCPUs (AMD EPYC).", "PBE0-D3(BJ) relaxations and vibrations, in the DFT code (18 atoms): 105 s on 8 vCPUs (AMD EPYC).", "single points in four functionals, with PBE0's charges and bond orders, in the DFT code (18 atoms): 82 s on 8 vCPUs (AMD EPYC).", "PBE0-D3(BJ) relaxations and vibrations, in the DFT code, 2 runs (5 to 13 atoms): 36 to 79 s each on 4 vCPUs (AMD EPYC).", "single points in four functionals, with PBE0's charges and bond orders, in the DFT code, 2 runs (5 to 13 atoms): 34 to 38 s each on 4 vCPUs (AMD EPYC).", "CCSD(T) in a triple-zeta basis, and MP2 in a quadruple-zeta one, in the DFT code, 2 runs (13 to 18 atoms): 49 to 201 s each on 16 vCPUs (AMD EPYC).", "CCSD(T) in a triple-zeta basis, and MP2 in a quadruple-zeta one, in the DFT code (5 atoms): 53 s on 4 vCPUs (AMD EPYC).", "PBE0-D3(BJ) single points of the two unrelaxed fragments, in the DFT code (5 atoms): 8 s on 4 vCPUs (AMD EPYC)."]}